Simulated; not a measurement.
{"formula": "Cu(BF4)2", "space_group": "C2/m", "property": "lattice thermal conductivity", "of": {"temperature_K": 600}, "method": {"name": "the phonons' Boltzmann equation with three-phonon, four-phonon and isotope scattering but none by spins, and wave-like tunnelling between branches, on forces from r²SCAN+rVV10", "program": "The DFT code, phono3py 4.13 and FourPhonon 1.3, with our own scripts for the force constants", "known_error": "In our tests near 300 K, some in PBEsol, crystals that were too anharmonic for this method or had imaginary modes came out at 0.3 to 4 times the measured value."}, "notes": ["The crystal is taken as perfectly ordered, and any mixing of its elements on one kind of site, as in a solid solution, would usually lower the conductivity, and greatly if their masses differ widely.", "The forces are those of the ferromagnetic state that was calculated, at 0 K. Heat that the spins carry is left out, and so is their scattering of phonons. That scattering would lower the lattice's part, above all where the spins are disordered. In our test at 300 K, MnF₂, MnO and MnTe, and NiO and Fe₂O₃ with a U, came out at 0.7 to 1.4 times their measured conductivities, but Cr₂O₃ at 3.4 times.", "An element's sites are numbered in the order in which the structure lists them.", "Wavevectors q are in the reciprocal axes of the conventional cell.", "The remaining notes are on the crystal's structure and ground state.", "Without a U, the gap in r²SCAN+rVV10 of a compound with moments on an open d shell can be several times too narrow.", "r²SCAN+rVV10 can choose the wrong magnetic order, or give one to a crystal that really has none."], "caution": "Some of these results are doubtful; see the notes after them.", "values": {"conductivity_W_per_m_K": null}, "structure": {"cell": {"a": 9.03, "b": 5.743, "c": 4.866, "beta": 96.7}, "sites": [["Cu", "2a", 0, 0, 0], ["B", "4i", 0.2006, 0, 0.6739], ["F", "4i", 0.1612, 0, 0.3915], ["F", "4i", 0.3481, 0, 0.7485], ["F", "8j", 0.1262, 0.1934, 0.7966]], "relaxed_in": "r²SCAN+rVV10", "starting_structure": "a calculated one from the Alexandria database"}, "ground_state": {"method": "r²SCAN+rVV10", "program": "dft", "energy_above_hull_meV_per_atom": 42, "magnetic_order": "ferromagnetic", "kind_of_order_is_decided_in_this_method": false}, "notes_on_the_results": {"notes": ["The conductivity isn't settled, since at 600 K the calculated widths of its phonons are on average 31.5% of their frequencies, counting none as over 100%, and we trust this perturbation theory only up to 8%. Without four-phonon scattering, whose calculated rates are unsure once they are so high, the mean width would be 8.8%. The fitted force constants give no imaginary phonon.", "Much of the heat would pass by tunnelling between modes, which this method overestimates in a crystal of weakly bound layers, chains or molecules. The solution itself came to 0.87 W/(m K), as a mean over directions. That and the figures below may be far off, and count as no values. In our tests, crystals that were too anharmonic mostly came out at 0.4 to 0.9 times their measured conductivities, but CuI at 4 times. The force constants were fitted to the forces in 128 randomly displaced supercells, with Born charges found by perturbation theory with PBEsol+U, on the crystal as relaxed in that, with a U of 7 eV on Cu.", "By direction, the solution came to 1.00 W/(m K) along a, 0.58 along b and 1.07 along c, and its principal values are 0.58, 0.89 and 1.15. The lowest lies along b. The lowest isn't settled, since much of it is tunnelling between modes, which this method overestimates across weakly bound layers or chains. The middle principal value, 0.89, may be too high, since 80% of it is tunnelling between modes, which this method overestimates across weakly bound chains or molecules.", "The heat capacity is 3.19 MJ/(m³ K). In displacements as large as classical thermal motion's, the cubic forces are 21% of the harmonic ones. The strongest bonds set that figure, which says little of a loosely held atom. Over all the modes, most of which carry little heat, the phonons' widths are on average 31.5% of their frequencies, and would be 8.8% without four-phonon scattering. Four-phonon collisions make 55% of the scattering of those that carry the heat.", "Half of the heat is carried by phonons below 44 cm⁻¹, and nine tenths below 1081, in a spectrum that reaches 1354 and whose widest gap runs from 594 to 736. Half is carried by free paths of over 0.85 nm, in modes that hold 1.5% of the heat capacity. Half is carried by phonons that are faster than 2.2 km/s, and half by those that live longer than 0.42 ps. These medians follow whichever modes still carry the heat, so more scattering can raise them.", "By frequency, in steps of 200 cm⁻¹ from zero, the shares of the heat are 77, 3, 5, 0, 3 and 8%, with 4% above 1200. By branch, counted from the lowest at each wavevector, the first 6 carry 16, 25, 25, 3, 1 and 1%, and the other 27 together 28%.", "These are the 8 modes with the largest shares of the heat on this mesh of 810 wavevectors, each with its number of equivalent wavevectors, its frequency, speed and lifetime, and their joint share: branch 2 at q = (1/5, 0, 0), ×2, 18 cm⁻¹, 3.4 km/s, 3.5 ps, 3.5%; branch 3 at q = (0, 0, 1/9), ×2, 31 cm⁻¹, 3.9 km/s, 2.2 ps, 2.9%; branch 2 at q = (1/5, 1/9, 0), ×4, 22 cm⁻¹, 3.0 km/s, 2.0 ps, 2.5%; branch 3 at q = (1/5, 1/9, 0), ×4, 27 cm⁻¹, 3.3 km/s, 1.4 ps, 2.2%; branch 3 at q = (1/5, 0, 0), ×2, 22 cm⁻¹, 3.6 km/s, 1.9 ps, 2.1%; branch 3 at q = (0, 1/9, 1/9), ×4, 37 cm⁻¹, 3.5 km/s, 1.1 ps, 1.9%; branch 3 at q = (0, 1/9, 0), ×2, 15 cm⁻¹, 2.2 km/s, 4.0 ps, 1.4%; branch 2 at q = (0, 1/9, 0), ×2, 14 cm⁻¹, 2.1 km/s, 4.3 ps, 1.4%. The modes nearest Γ also stand for the longer waves that the mesh misses, so their shares, and those of the lowest frequencies, depend on the mesh. The four-phonon rates are sampled at random, so the lifetime and share of a mode that is scattered mostly that way can be far off.", "It would be 36% higher without four-phonon scattering, the same with one isotope of each element, and the same by relaxation times, which treat every collision as resisting the flow. Tunnelling between modes gives 79% of it, or 0.69 W/(m K), which is left out of the shares of the heat above. Our own correction for the longest sound waves, which phono3py's mesh samples poorly, gives 2% of the conductivity. In grains of 100 nm, whose walls scatter every phonon, it is 0.87 W/(m K), or 100% as much. That includes 0.69 W/(m K) of tunnelling, which was calculated again with the walls' scattering added to the modes' widths. Of the heat in those grains, tunnelling aside, half is carried below 45 cm⁻¹ and nine tenths below 1082, and the lowest three branches carry 65%. Tunnelling isn't calculated again for the mean values without four-phonon scattering and with one isotope of each element, but is held at 0.69 W/(m K).", "By the fitted force constants, the lowest optical mode at Γ is 75 cm⁻¹, with 98% of its kinetic energy on F (45% on F3 and 37% on F2); and the lowest mode of the waves that double the cell, at q = (1/2, 1/2, 0), is 32 cm⁻¹, with 57% of its kinetic energy on F (32% on F3 and 14% on F1) and 35% on Cu. Under 40 cm⁻¹ the fit can be off by tens of cm⁻¹, and can hide a weak instability. A mode can be low because its atoms are heavy, so these shares needn't show which atom is held most loosely.", "At 600 K its phonons are strongly damped. Heat then also shifts their frequencies, which is left out, and can change the value by a third or more. The widths and the four-phonon share may be too high, and the conductivity too low, since the crystal has stiff bonds, with phonons up to 1354 cm⁻¹, and where such bonds swing, as in a molecular ion, this method can overstate four-phonon scattering.", "A separate calculation of its harmonic spectrum, by frozen waves, found no imaginary mode at its own wavevectors.", "The remaining notes are on the crystal's structure and ground state.", "The crystal's relaxation moved far from the starting structure.", "The magnetic order is undecided, since the lowest states are too close to rank with confidence."]}, "run_times": {"this_property": ["Drawing of randomly displaced supercells: 2 s on 4 vCPUs (Intel Xeon).", "r²SCAN+rVV10 single point, 132 runs (spin-polarised): from 9 s (33 atoms, 18 k-points) to 49 s (55 atoms, 36 k-points) on 16 vCPUs (AMD EPYC), summing to 34 min.", "PBEsol+U single point, 4 runs (11 atoms, spin-polarised): from 7 s (36 k-points, light settings) to 9 s (80 k-points) on 4 vCPUs, summing to 32 s.", "PBEsol+U search for the lowest filling of the orbitals, 2 runs (11 atoms, spin-polarised, light settings): 4 s (18 k-points) and 14 s (3×3×3 k-mesh) on 4 vCPUs (Intel Xeon).", "PBEsol+U relaxation, 2 runs (11 atoms, spin-polarised): 12 s (60 k-points, 2 steps) and 66 s (80 k-points, 20 steps) on 4 vCPUs (Intel Xeon).", "PBEsol+U relaxation (11 atoms, 216 k-points, spin-polarised, 2 steps): 12 s on 16 vCPUs (AMD EPYC).", "PBEsol+U single point with band energies, 2 runs (11 atoms, 216 k-points, spin-polarised): 7 s (bands at 28 k-points) and 8 s (bands at 116 k-points) on 16 vCPUs (AMD EPYC).", "PBEsol+U DFPT permittivity and Born charges with their ground state (11 atoms, 60 k-points, further k-points of its own for the field's response, spin-polarised): 22 s on 16 vCPUs (AMD EPYC).", "phono3py and FourPhonon, phonon Boltzmann transport with three-phonon scattering and randomly sampled four-phonon processes, after a fit of force constants to given forces (11 atoms, 810 three-phonon q-points): 8.3 min on 16 vCPUs (AMD EPYC).", "Together these used 12 vCPU-hours."]}}